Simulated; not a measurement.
{"compound": "Ni(thd)2(C5H13NO)", "formula": "C27H51NNiO5", "g_per_mol": 528.4, "ligands_with_charges_guessed_from_their_bond_lengths": {"thd": "CC(C)(C)C(=O)C=C([O-])C(C)(C)C, bound by 2 O", "C5H13NO": "COCCN(C)C, bound by 1 N and 1 O"}, "crystal": "The start is a measured structure (at 223 K, Franzpeter Emmenegger et al., 2001, doi:10.1021/ic0014540; COD 4320016). As it's used here, it's in P2_1/c and is made of molecules, with 4 C27H51NNiO5 in a primitive cell.", "method": "Plane-wave PAW DFT in VASP 6.6.1, at 520 eV, without spin–orbit coupling. rev-vdW-DF2 relaxed the crystal, with its cell and in its starting symmetry unless a mode at Γ proved clearly unstable, and the free molecule. r²SCAN-D4, r²SCAN+rVV10 and, in all but the dearest crystals, PBE0-D4 are single points on those structures. The compound is taken to stay this crystal and to evaporate whole: melting, other crystal forms, the loss of a ligand and decomposition weren't calculated, so a value doesn't show that it can be sublimed. Each molecule is in a cube that keeps it over 9 Å from its images, with a dipole correction. The crystal's k-mesh is 2×2×1 for its energies, in a primitive cell of 11.9×13.5×18.9 Å, and repeats over at least 10.5 Å for its relaxation. PBE0's exact exchange is cut off at 7 Å in both phases. No larger or smaller molecule was tried in the vapour. Its vibrations weren't calculated, so it has no vapour pressure, and the crystal's stability is untested.", "known_errors": ["In a check against measurements, rev-vdW-DF2 met our marks for enthalpies and temperatures, but missed our mark for changes between like compounds. They're mostly halides, carbonyls, cyclopentadienyls and β-diketonates, with no amide or alkoxide. Some vibrations, single points and gases' shapes were redone after its first scores.", "On 69 measured crystals the enthalpy's mean error was 13% in rev-vdW-DF2, 13% in r²SCAN-D4, 19% in r²SCAN+rVV10 and 11% in PBE0-D4, with biases of +8%, +3%, +17% and +3%. Part of that is the measurements', as two of one compound differ by 13% on average, in the 39 that have several. In rev-vdW-DF2 the change between 92 like pairs was off by 14 kJ/mol (81% of its mean size), with the right sign in 40 of the 53 changes of 10 kJ/mol or more.", "On 29, the kelvins at which a measured pressure is reached were off by 8%, 12%, 8% and 12%, in that order of methods, and the pressures by a mean 1.0, 1.6, 1.0 and 1.7 powers of ten. For the 16 metal-organics, hypothetical packings included, log10 of the calculated pressure over the measured one averaged +1.2, +1.9, +0.1 and +2.4, and 9 M(acac)3's entropies of sublimation were 12 to 20% too high, which r²SCAN+rVV10's high enthalpies offset.", "Hypothetical packings were off by 24% in 25 enthalpies and 15% in 6 temperatures, in rev-vdW-DF2. The worst temperature, ZrBr4's, was off by -44%.", "A second DFT program, our DFT code, repeated 44 early crystals' static energies on the same structures. It differed by a mean 1.5% in r²SCAN+rVV10, but was always lower in rev-vdW-DF2: by 4 to 7% for compounds with carbon, and by up to 18% for halides.", "In small crystals, 680 eV (six tested) or finer grids (five) moved the static energies by 0.6% at most. Another 3 Å on the least vacuum and the mesh's least repeat (eleven) moved them by up to 0.3%, or 2% in SbI3. A larger cell for the vibrations moved six crystals' entropies by up to 1.6%, and their lowest optical modes by up to 7%, but in 39 whose first cell had forces of over 0.04 eV/Å it moved the entropy by up to 6%, and in 17 of those a low mode by 10 to 58%. ", "For a random 30 early molecules of over 35 atoms, a longer search of the gas's shapes, from another seed, gained at most 0.6 kJ/mol (0.3% of the static energy). "], "spin": {"net_unpaired_electrons": "2", "about": "The lowest that was found in r²SCAN, for the molecule in its starting shape. It's held in both phases, with the crystal's molecules parallel.", "others_in_kJ_per_mol_above_it": {"0": 171}}, "sublimation": [{"change": "Ni(thd)2(C5H13NO), crystal → Ni(thd)2(C5H13NO), gas", "static_energy_kJ_per_mol": {"rev-vdW-DF2": 143.6, "r²SCAN-D4": 122.1, "r²SCAN+rVV10": 146.1, "PBE0-D4": 114.6, "range": "31.5 kJ/mol, 24% of their mean size"}, "enthalpy_at_298_K_kJ_per_mol_guessed_as_2RT_less": {"rev-vdW-DF2": 138.6, "r²SCAN-D4": 117.1, "r²SCAN+rVV10": 141.1, "PBE0-D4": 109.6, "range": "31.5 kJ/mol, 25% of their mean size"}}], "parts_of_the_first_static_energy_kJ_per_mol": {"parting_the_rigid_molecules_in_rev-vdW-DF2": 154.0, "their_relaxing_in_the_gas_in_rev-vdW-DF2": -10.4, "the_D4_term_of_r²SCAN-D4": 96.1, "the_D4_term_of_PBE0-D4": 145.7}, "in_rev-vdW-DF2": {"mean_bonds_Å": {"measured": {"Ni–O": 2.033, "Ni–N": 2.152}, "relaxed_crystal": {"Ni–O": 2.037, "Ni–N": 2.154}, "gas": {"Ni–O": 2.032, "Ni–N": 2.172}}, "crystal": {"density_g_per_cm3": 1.195, "short_contacts_between_molecules_Å": {"H···H": 2.14, "C···H": 2.79, "C···C": 3.49}, "space_group": "P2_1/c", "hall_symbol": "-P 2ybc", "cell_Å_and_degrees": [13.474, 11.851, 18.899, 90.0, 103.265, 90.0], "fractional_sites": "Ni 0.7304 0.3182 0.8499; O 0.8670 0.3079 0.8251; O 0.7246 0.1506 0.8600; O 0.7956 0.3406 0.9544; O 0.5896 0.3224 0.8669; O 0.6526 0.3066 0.7344; N 0.7266 0.4955 0.8243; C 0.9014 0.1185 0.8665; C 0.6432 0.3079 0.9958; C 0.9285 0.2254 0.8441; C 0.8027 0.0859 0.8713; C 0.7495 0.3233 0.0054; C 0.5703 0.3071 0.9294; C 0.5747 0.2225 0.7157; C 0.0849 0.3080 0.9195; C 0.0491 0.3323 0.7838; C 0.1041 0.1446 0.8388; C 0.8748 0.8872 0.9072; C 0.7062 0.9159 0.8205; C 0.7270 0.9620 0.9526; C 0.9280 0.3438 0.0825; C 0.7797 0.4009 0.1336; C 0.8117 0.1953 0.1119; C 0.4503 0.1497 0.9305; C 0.3884 0.3241 0.8582; C 0.4224 0.3311 0.9931; C 0.6158 0.4177 0.7119; C 0.0415 0.2508 0.8455; C 0.7801 0.9626 0.8887; C 0.8171 0.3166 0.0833; C 0.4579 0.2796 0.9286; C 0.6498 0.5546 0.8548; C 0.8266 0.5488 0.8528; C 0.7007 0.4994 0.7439; H 0.9612 0.0554 0.8797; H 0.6157 0.2926 0.0449; H 0.5464 0.2189 0.6561; H 0.5112 0.2416 0.7417; H 0.6098 0.1419 0.7366; H 0.1648 0.3336 0.9237; H 0.0826 0.2500 0.9645; H 0.0401 0.3836 0.9258; H 0.1295 0.3556 0.7879; H 0.0055 0.4102 0.7860; H 0.0199 0.2929 0.7303; H 0.1815 0.1695 0.8348; H 0.0694 0.0958 0.7896; H 0.1124 0.0884 0.8862; H 0.8521 0.8010 0.9188; H 0.9305 0.9174 0.9559; H 0.9135 0.8815 0.8619; H 0.6851 0.8281 0.8299; H 0.7413 0.9167 0.7732; H 0.6361 0.9670 0.8071; H 0.7030 0.8753 0.9621; H 0.6597 0.0174 0.9413; H 0.7790 0.9917 0.0030; H 0.9753 0.3391 0.1384; H 0.9351 0.4292 0.0613; H 0.9580 0.2840 0.0481; H 0.8288 0.3962 0.1890; H 0.7010 0.3833 0.1376; H 0.7823 0.4879 0.1135; H 0.8532 0.1899 0.1693; H 0.8462 0.1355 0.0797; H 0.7325 0.1689 0.1086; H 0.3702 0.1230 0.9240; H 0.4948 0.1156 0.9824; H 0.4806 0.1124 0.8862; H 0.3082 0.3051 0.8578; H 0.4068 0.2855 0.8099; H 0.3957 0.4164 0.8535; H 0.4324 0.4235 0.9951; H 0.4633 0.2957 0.0456; H 0.3407 0.3130 0.9877; H 0.5454 0.4345 0.7310; H 0.5970 0.4229 0.6518; H 0.6494 0.6460 0.8422; H 0.6689 0.5431 0.9141; H 0.5737 0.5189 0.8334; H 0.8254 0.6386 0.8360; H 0.8850 0.5028 0.8325; H 0.8453 0.5435 0.9125; H 0.6791 0.5863 0.7241; H 0.7695 0.4749 0.7254"}, "gas": {"Ni(thd)2(C5H13NO)": {"search": "The learned potential OrbMol-v2 relaxed 32 shaken starts, with any groups turned, and no other isomer tried. DFT relaxed the shape that it has in the crystal's start, and the potential's lowest. They ended within 0.3 kJ/mol.", "ligand_atoms_at_bonding_distance": "Ni has 1 N and 5 O", "dipole_D_in_r²SCAN": 3.09, "structure_Å": "Ni 0.596 0.643 -0.143; O 1.685 -0.460 -1.394; O -1.093 0.076 -1.030; O 0.554 -0.820 1.186; O -0.552 1.834 0.975; O 0.820 2.362 -1.500; N 2.426 1.470 0.684; C -0.142 -1.704 -2.300; C -1.245 0.099 2.464; C 1.224 -1.426 -2.095; C -1.214 -0.950 -1.784; C -0.322 -0.908 2.115; C -1.328 1.384 1.888; C -0.378 3.006 -1.953; C 2.990 -3.073 -1.537; C 3.340 -1.450 -3.431; C 1.767 -3.375 -3.700; C -2.828 -2.496 -3.075; C -3.361 -0.077 -2.698; C -3.356 -1.682 -0.763; C -0.503 -3.375 1.833; C 1.111 -2.398 3.495; C -1.348 -2.379 3.971; C -3.378 2.546 1.128; C -1.764 3.722 2.661; C -3.239 1.906 3.545; C 1.738 3.267 -0.875; C 2.310 -2.338 -2.710; C -2.679 -1.323 -2.101; C -0.291 -2.255 2.870; C -2.428 2.373 2.331; C 2.174 2.131 1.976; C 3.434 0.412 0.875; C 2.884 2.432 -0.339; H -0.388 -2.558 -2.922; H -1.953 -0.135 3.251; H -0.887 3.504 -1.111; H -1.023 2.215 -2.352; H -0.132 3.741 -2.739; H 3.808 -3.710 -1.911; H 2.269 -3.714 -1.005; H 3.404 -2.355 -0.814; H 2.876 -0.920 -4.279; H 4.165 -2.068 -3.821; H 3.756 -0.698 -2.746; H 1.084 -4.088 -3.215; H 2.606 -3.954 -4.119; H 1.236 -2.897 -4.539; H -3.898 -2.687 -3.256; H -2.389 -3.421 -2.671; H -2.357 -2.282 -4.047; H -4.425 -0.287 -2.894; H -2.888 0.211 -3.651; H -3.290 0.771 -2.002; H -4.433 -1.856 -0.918; H -3.224 -0.870 -0.033; H -2.918 -2.600 -0.339; H -0.388 -4.361 2.313; H 0.226 -3.287 1.014; H -1.514 -3.321 1.400; H 1.195 -3.365 4.017; H 1.300 -1.597 4.228; H 1.886 -2.350 2.717; H -2.370 -2.297 3.567; H -1.219 -1.613 4.752; H -1.260 -3.366 4.453; H -4.158 3.288 1.364; H -3.870 1.593 0.876; H -2.822 2.885 0.241; H -2.531 4.469 2.920; H -1.188 4.094 1.802; H -1.079 3.624 3.521; H -2.597 1.739 4.425; H -3.793 0.978 3.336; H -3.977 2.679 3.811; H 1.217 3.826 -0.075; H 2.113 3.994 -1.621; H 3.114 2.551 2.387; H 1.769 1.391 2.680; H 1.430 2.928 1.862; H 4.384 0.837 1.256; H 3.603 -0.098 -0.080; H 3.045 -0.319 1.597; H 3.680 3.094 0.063; H 3.307 1.850 -1.173"}}}, "run_times": ["r²SCAN single point on a molecule, to choose its spin, in VASP, 2 runs (85 atoms): 112 to 121 s each on 32 vCPUs (AMD EPYC, Intel Xeon).", "rev-vdW-DF2 relaxation of a crystal and its cell in VASP, 2 runs (340 atoms): 6,341 to 11,173 s each on 32 vCPUs (Intel Xeon).", "single points on a crystal, up to r²SCAN+rVV10, in VASP (340 atoms): 5,151 s on 32 vCPUs (AMD EPYC).", "single points in VASP, with no result as it passed its time limit: 54,004 s on 32 vCPUs (AMD EPYC).", "single points on a crystal, up to PBE0, in VASP (340 atoms): 53,324 s on 60 vCPUs (Intel Xeon).", "rev-vdW-DF2 single point on a molecule in its crystal's shape, in VASP (85 atoms): 1,486 s on 32 vCPUs (AMD EPYC).", "a search of a molecule's shapes, with the learned potential OrbMol-v2 (85 atoms): 652 s on 8 vCPUs (AMD EPYC).", "rev-vdW-DF2 relaxation of a molecule in VASP, 2 runs (85 atoms): 1,243 to 6,228 s each on 32 vCPUs (AMD EPYC).", "single points on a molecule, up to r²SCAN+rVV10, in VASP (85 atoms): 1,056 s on 32 vCPUs (AMD EPYC).", "single points on a molecule, up to PBE0, in VASP (85 atoms): 2,068 s on 32 vCPUs (AMD EPYC)."]}